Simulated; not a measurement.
{"formula": "YMgAg", "space_group": "P-62m", "property": "dilute substitutional solute", "of": {"solute": "Cu"}, "method": {"name": "r²SCAN supercell, relaxed in a fixed cell and corrected for its strain", "program": "dft", "known_error": "In pure non-magnetic metals, plain r²SCAN missed 22 measured heats of solution by 0.13 eV on average and up to 0.5, 32 changes of volume by 0.6 Å³ and up to 3.8, with transition metals' the worst, and 18 bindings with a vacancy by 0.07 eV and up to 0.2, and all three heats at saturation were 0.3 to 0.7 eV too high; no compound was checked."}, "notes": ["One atom of Cu took the place of one of Ag or Mg or Y in a supercell of 54 atoms that repeats every 11.3 Å, and the atoms were relaxed in the fixed cell. Each of four unlike sites was calculated.", "An element's sites are numbered in the order in which the structure lists them."], "structure": {"cell": {"a": 7.633, "c": 4.187}, "sites": [["Y", "3f", 0.4136, 0, 0], ["Mg", "3g", 0.7563, 0, 0.5], ["Ag", "1a", 0, 0, 0], ["Ag", "2d", "1/3", "2/3", 0.5]], "relaxed_in": "r²SCAN", "starting_structure": "a measured one from the Crystallography Open Database"}, "values": {"replaces": "Ag", "site": ["Ag", "1a", 0, 0, 0], "heat_of_solution_from_its_element_eV": -0.38, "chemical_potential_of_the_replaced_atom_for_that_heat_from_its_element_eV": -0.63, "heat_of_solution_at_saturation_eV": 0.01, "change_of_volume_Å3_per_solute_atom": -6.4}, "ground_state": {"method": "r²SCAN", "program": "dft", "energy_above_hull_meV_per_atom": 0, "magnetic_order": "none"}, "notes_on_the_results": {"notes": ["Its heat of solution on Ag1 is −0.38 eV, counted from fcc Cu (space group Fm-3m), so dissolving it gives off heat. That is for the growth of the host that favours the solute most, with a chemical potential, counted from the element at 0 K, of −0.63 eV for Ag, in equilibrium with solid YMg from the Materials Project. The heat would be −0.34 eV on Ag2, 0.31 eV on Mg and 1.66 eV on Y, in the growth that favours each. So those differences needn't be site preferences. The Cu prefers the site of Ag1 to that of Mg by 0.70 eV where the host is grown poorest in Ag, the site of Ag1 to that of Mg by 0.71 eV where it is poorest in Mg, and the site of Ag1 to that of Mg by 0.49 eV where it is poorest in Y. At saturation the heat on Ag1 is 0.01 eV, with chemical potentials, counted from the elements at 0 K, of −0.24 eV for Cu and −0.49 eV for Ag, in equilibrium with solid Y₂MgCu₂ from the Materials Project and solid Y₅Mg₁₃Cu₅ from the Materials Project. With little or no cost even then, it may dissolve far beyond the dilute limit, or form a compound that isn't listed.", "With the Cu on Ag1, relaxing moves the nearest atoms: 6 Mg by 0.06 Å inwards; 3 Y by 0.06 Å inwards. The Cu stays on the site, and as nearest neighbours has 6 Mg at 2.74 Å and 3 Y at 3.10 Å. By the cell's stress and the host's bulk modulus, each atom of Cu would shrink the crystal by 6.4 Å³, or 27% of a mean atom's volume. The Cu has next to no moment.", "On Ag2 the Cu would change the volume by −6.2 Å³, and has 3 Mg at 2.93 Å and 6 Y at 3.03 Å. On Mg it would change the volume by −11.2 Å³, and has 4 Ag at 2.78 to 2.91 Å, 2 Y at 3.12 Å and 2 Mg at 3.27 Å. On Y it would change the volume by −11.9 Å³, ends 0.84 Å off the site, and has 3 Ag at 2.72 to 2.80 Å and 3 Mg at 2.79 to 3.02 Å.", "No site between the atoms was calculated. Each cell was relaxed again after the Cu had been pushed 0.3 Å off its place, so that no symmetry could hold it. That gained no more than 0.02 eV. A lower form may still have been missed. Zero-point motion and the entropy of vibrations are left out."]}, "run_times": {"this_property": ["Choice of a supercell: 4 s on 16 vCPUs (AMD EPYC).", "r²SCAN single point, 3 runs (9 atoms, 750 k-points): 35 to 39 s each on 4 vCPUs (AMD EPYC), summing to 1.8 min.", "r²SCAN single point, 8 runs (54 atoms): from 61 s to 2.5 min (both of those: 3×3×3 k-mesh, spin-polarised) on 16 vCPUs (AMD EPYC), summing to 16 min.", "r²SCAN relaxation in a fixed cell, 12 runs (54 atoms, 3×3×3 k-mesh): from 30 s (3 steps) to 2.2 min (9 steps) on 16 vCPUs (AMD EPYC), summing to 15 min.", "Together these used 8.3 vCPU-hours.", "Its runs, timed or not, include those on the perfect crystal, but not any shared ones behind its elements' energies and its competing phases."]}}